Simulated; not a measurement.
{"formula": "Zn2(TeO3)Cl2", "space_group": "Pccn", "property": "band gap", "method": {"name": "HSE06, without phonons or spin–orbit coupling, but for the values that name the coupling", "program": "dft", "known_error": "In our tests on crystals other than halides to which it gave 4 to 6 eV, HSE06 missed 14 measured band gaps by 0.4 eV on average, nearly always too narrow, and 28 edges of absorption by as much, either way."}, "notes": ["HSE06's band edges were sought on its k-mesh, at points where the ground state's bands lie at or near their edges, and where its own levels pointed to a narrower gap. So a place that symmetry doesn't fix is usually taken from those bands, and is only rough.", "The change that spin–orbit coupling makes to the gap is from HSE06 made self-consistent with it.", "Coordinates of k are in the reciprocal axes of the conventional cell."], "values": {"band_gap_eV": 5.05, "gap_type": "indirect", "valence_top_at": "near k = (0.17, 0, 0)", "conduction_bottom_at": "zone-boundary point k = (0.5, 0.5, 0)", "least_direct_gap_eV": 5.11, "least_direct_gap_at": "Γ", "band_gap_with_spin_orbit_eV": 5.0, "least_direct_gap_with_spin_orbit_eV": 5.04}, "structure": {"cell": {"a": 10.393, "b": 15.364, "c": 7.58}, "sites": [["Zn", "8e", 0.0057, 0.1112, 0.1603], ["Zn", "8e", 0.2385, 0.026, 0.3972], ["Te", "8e", 0.0266, 0.0993, 0.7051], ["Cl", "8e", 0.0873, 0.2124, 0.337], ["Cl", "8e", 0.2046, 0.6239, 0.4234], ["O", "8e", 0.0576, 0.0109, 0.309], ["O", "8e", 0.085, 0.0824, 0.9375], ["O", "8e", 0.1903, 0.058, 0.6422]], "relaxed_in": "r²SCAN+rVV10", "starting_structure": "a measured one from the Crystallography Open Database"}, "ground_state": {"method": "r²SCAN+rVV10", "program": "dft", "energy_above_hull_meV_per_atom": 0, "band_gap_eV": 4.03, "band_gap_with_spin_orbit_eV": 3.98, "magnetic_order": "none"}, "notes_on_the_results": {"notes": ["At their nearest, the two edges' k-points lie 0.29 Å⁻¹ apart."]}, "run_times": {"this_property": ["HSE06 single point with band energies, 2 runs (64 atoms, 4 k-points): 50 s (bands at 2 k-points) and 2.1 min (bands at 7 k-points) on 32 vCPUs.", "HSE06+SOC single point with band energies (64 atoms, 4 k-points, bands at 2 k-points): 7.0 min on 32 vCPUs (AMD EPYC).", "Together these used 5.3 vCPU-hours."]}}